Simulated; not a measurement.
{"formula": "WRu3", "space_group": "P-6m2", "property": "band gap", "method": {"name": "HSE06, without phonons or spin–orbit coupling", "program": "dft", "known_error": "In our tests HSE06 closed several narrow gaps, of up to 0.3 eV, and an optical one of 0.75 eV. A zero can also be false where the real crystal has a lower symmetry."}, "caution": "The crystal's structure or ground state is in some doubt; see the notes after the results.", "structure": {"cell": {"a": 2.737, "c": 8.707}, "sites": [["W", "1a", 0, 0, 0], ["Ru", "1b", 0, 0, 0.5], ["Ru", "2h", "1/3", "2/3", 0.2563]], "relaxed_in": "r²SCAN", "starting_structure": "an ordered model of a disordered alloy, made by putting other elements into a structure from the Materials Project or the Crystallography Open Database and relaxing it with the learned potential PET-OMat"}, "values": {"band_gap_eV": 0.0, "band_gap_with_spin_orbit_eV": null}, "ground_state": {"method": "r²SCAN", "program": "dft", "energy_above_hull_meV_per_atom": 131, "band_gap_eV": 0.0, "band_gap_with_spin_orbit_eV": 0.0, "magnetic_order": "none"}, "notes_on_the_results": {"notes": ["HSE06 with spin–orbit coupling wasn't run, since so plain a metal would have no gap with it either.", "The remaining notes are on the crystal's structure and ground state.", "The crystal lies 131 meV per atom above another structure of this formula, one from the Materials Project in space group P6_3/mmc."]}, "run_times": {"this_property": ["HSE06 single point with band energies (4 atoms, 300 k-points, bands at 8 k-points): 46 s on 16 vCPUs (AMD EPYC)."]}}